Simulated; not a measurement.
{"formula": "RbCr(C2O4)2·2H2O", "space_group": "C2/m", "property": "lattice thermal conductivity", "of": {"temperature_K": 600}, "method": {"name": "the phonons' Boltzmann equation with three-phonon, four-phonon and isotope scattering but none by spins, and wave-like tunnelling between branches, on forces from r²SCAN+U", "program": "The DFT code, phono3py 4.13 and FourPhonon 1.3, with our own scripts for the force constants", "known_error": "In our tests near 300 K, some in PBEsol, crystals that were too anharmonic for this method or had imaginary modes came out at 0.3 to 4 times the measured value."}, "notes": ["The forces are those of the ferromagnetic state that was calculated, at 0 K. Heat that the spins carry is left out, and so is their scattering of phonons. That scattering would lower the lattice's part, above all where the spins are disordered. In our test at 300 K, MnF₂, MnO and MnTe, and NiO and Fe₂O₃ with a U, came out at 0.7 to 1.4 times their measured conductivities, but Cr₂O₃ at 3.4 times.", "An element's sites are numbered in the order in which the structure lists them.", "Wavevectors q are in the reciprocal axes of the conventional cell.", "The remaining notes are on the crystal's structure and ground state.", "In our tests on oxides, the gap in r²SCAN with a U missed measured ones by 0.5 eV on average, and was about as often too wide as too narrow.", "r²SCAN+U can choose the wrong magnetic order, or give one to a crystal that really has none."], "caution": "Some of these results are doubtful; see the notes after them.", "structure": {"cell": {"a": 6.648, "b": 7.22, "c": 10.214, "beta": 91.55}, "sites": [["Rb", "2a", 0, 0, 0], ["Cr", "2d", 0, 0.5, 0.5], ["H", "8j", 0.1521, 0.1122, 0.4028], ["C", "8j", 0.129, 0.3922, 0.2541], ["O", "4i", 0.2107, 0, 0.4444], ["O", "8j", 0.064, 0.3204, 0.3622], ["O", "8j", 0.1883, 0.3047, 0.1612]], "relaxed_in": "r²SCAN+U (U = 1 eV on Cr)", "starting_structure": "a measured one from the Crystallography Open Database"}, "values": {"conductivity_W_per_m_K": null}, "ground_state": {"method": "r²SCAN+U", "program": "dft", "energy_above_hull_meV_per_atom": 46, "magnetic_order": "ferromagnetic", "kind_of_order_is_decided_in_this_method": false}, "notes_on_the_results": {"notes": ["The conductivity isn't settled, since the calculation gives its phonons a mean width of 27.1% of their frequencies, counting none as over 100%, which is too wide for the method, whose limit is 8%. That width may be the method's error, since the crystal has stiff bonds, with phonons up to 3302 cm⁻¹, and where such bonds swing, as in a molecular ion, this method can overstate four-phonon scattering. Without four-phonon scattering, whose calculated rates are unsure once they are so high, the mean width would be 7.0%. The fitted force constants give no imaginary phonon.", "The solution itself came to 1.13 W/(m K), as a mean over directions. That and the figures below may be far off, and count as no values. In our tests, crystals that were too anharmonic mostly came out at 0.4 to 0.9 times their measured conductivities, but CuI at 4 times. The force constants were fitted to the forces in 70 randomly displaced supercells, with Born charges found by perturbation theory with PBEsol+U, on the crystal as relaxed in that, with a U of 2.8 eV on Cr.", "By direction, the solution came to 0.67 W/(m K) along a, 1.46 along b and 1.26 along c, and its principal values are 0.60, 1.32 and 1.46. The lowest lies 16° from the normal to b and c.", "The heat capacity is 2.53 MJ/(m³ K). In displacements as large as classical thermal motion's, the cubic forces are 21% of the harmonic ones. The strongest bonds set that figure, which says little of a loosely held atom. Over all the modes, most of which carry little heat, the phonons' widths are on average 27.1% of their frequencies, and would be 7.0% without four-phonon scattering. Four-phonon collisions make 48% of the scattering of those that carry the heat.", "Half of the heat is carried by phonons below 41 cm⁻¹, and nine tenths below 306, in a spectrum that reaches 3302 and whose widest gap runs from 1787 to 3185. Half is carried by free paths of over 2.4 nm, in modes that hold 0.65% of the heat capacity. Half is carried by phonons that are faster than 1.9 km/s, and half by those that live longer than 1.0 ps. These medians follow whichever modes still carry the heat, so more scattering can raise them. Those figures are of the mean over directions. In the worst one, half of the heat is carried by modes that hold 0.27% of the heat capacity, and the carriers' velocities have a median component that way of 1.4 km/s, and their lifetimes a median of 1.5 ps. In the best, those are 0.74%, 1.4 km/s and 0.62 ps.", "By frequency, in steps of 100 cm⁻¹ from zero, the shares of the heat are 83, 4, 2, 1, 3 and 3%, with 4% above 600. By branch, counted from the lowest at each wavevector, the first 6 carry 26, 24, 19, 6, 4 and 2%, and the other 54 together 18%.", "These are the 8 modes with the largest shares of the heat on this mesh of 350 wavevectors, each with its number of equivalent wavevectors, its frequency, speed and lifetime, and their joint share: branch 3 at q = (1/7, 0, 0), ×2, 26 cm⁻¹, 3.7 km/s, 3.7 ps, 4.1%; branch 2 at q = (1/7, 1/5, 0), ×4, 29 cm⁻¹, 3.3 km/s, 2.2 ps, 3.9%; branch 1 at q = (1/7, 0, 0), ×2, 15 cm⁻¹, 2.0 km/s, 11 ps, 3.6%; branch 3 at q = (0, 0, 1/5), ×2, 29 cm⁻¹, 4.7 km/s, 1.9 ps, 2.9%; branch 2 at q = (1/7, 0, 0), ×2, 18 cm⁻¹, 2.4 km/s, 5.0 ps, 2.4%; branch 1 at q = (0, 1/5, 0), ×2, 17 cm⁻¹, 1.8 km/s, 6.8 ps, 2.3%; branch 2 at q = (0, 0, 1/5), ×2, 16 cm⁻¹, 2.4 km/s, 5.2 ps, 2.1%; branch 1 at q = (1/7, 0, 1/5), ×2, 20 cm⁻¹, 2.5 km/s, 4.7 ps, 2.0%. The modes nearest Γ also stand for the longer waves that the mesh misses, so their shares, and those of the lowest frequencies, depend on the mesh. The four-phonon rates are sampled at random, so the lifetime and share of a mode that is scattered mostly that way can be far off.", "It would be 25% higher without four-phonon scattering, the same with one isotope of each element, and the same by relaxation times. Tunnelling between modes gives 82% of it, or 0.93 W/(m K), which is left out of the shares of the heat above. Our own correction for the longest sound waves, which phono3py's mesh samples poorly, gives 3% of the conductivity. In grains of 100 nm, whose walls scatter every phonon, it is 1.12 W/(m K), or 99% as much. That includes 0.93 W/(m K) of tunnelling, which was calculated again with the walls' scattering added to the modes' widths. Of the heat in those grains, tunnelling aside, half is carried below 42 cm⁻¹ and nine tenths below 321, and the lowest three branches carry 68%. With tunnelling, the conductivity within such a grain is 0.65 W/(m K) along a, 1.45 along b and 1.25 along c. Tunnelling isn't calculated again for the mean values without four-phonon scattering and with one isotope of each element, but is held at 0.93 W/(m K).", "By the fitted force constants, the lowest optical mode at Γ is 53 cm⁻¹, moving the atoms mostly along a, with 55% of its kinetic energy on Rb, 27% on O (14% on O2) and 16% on Cr; and the lowest mode of the waves that double the cell, at q = (0, 0, 1/2), is 29 cm⁻¹, moving the atoms mostly along a, with 57% of its kinetic energy on O (30% on O2 and 16% on O1), 27% on Cr and 14% on C. Under 40 cm⁻¹ the fit can be off by tens of cm⁻¹, and can hide a weak instability. A mode can be low because its atoms are heavy, so these shares needn't show which atom is held most loosely.", "At 600 K its phonons are strongly damped. Heat then also shifts their frequencies, which is left out, and can change the value by a third or more. The widths and the four-phonon share may be too high, and the conductivity too low, since the crystal has stiff bonds, with phonons up to 3302 cm⁻¹, and where such bonds swing, as in a molecular ion, this method can overstate four-phonon scattering. Hydrogen's zero-point motion is large, and its effect on the force constants is left out. In our test, r²SCAN gave LiH 1.5 times its measured conductivity, and NaH 3 times a pressed pellet's.", "A separate calculation of its harmonic spectrum, by frozen waves, found no imaginary mode at its own wavevectors.", "The remaining notes are on the crystal's structure and ground state.", "The magnetic order is undecided, since the lowest states are too close to rank with confidence.", "The gap depends on the order: in r²SCAN+U and on the same k-points, another state, with opposed spins and no net moment, has a gap that is 0.08 eV wider."]}, "run_times": {"this_property": ["Drawing of randomly displaced supercells: 2 s on 4 vCPUs (Intel Xeon).", "r²SCAN+U single point, 74 runs (spin-polarised): from 9 s (80 atoms, 4 k-points) to 35 s (100 atoms, 2×2×2 k-mesh) on 16 vCPUs, summing to 23 min.", "PBEsol+U single point (20 atoms, 48 k-points, spin-polarised): 12 s on 4 vCPUs (AMD EPYC).", "PBEsol+U single point (20 atoms, 180 k-points, spin-polarised): 8 s on 16 vCPUs (AMD EPYC).", "PBEsol+U relaxation (20 atoms, 48 k-points, spin-polarised, 7 steps): 12 s on 16 vCPUs (AMD EPYC).", "PBEsol+U single point with band energies, 2 runs (20 atoms, 180 k-points, spin-polarised): 15 s (bands at 42 k-points) and 16 s (bands at 72 k-points) on 16 vCPUs (AMD EPYC).", "PBEsol+U DFPT permittivity and Born charges with their ground state (20 atoms, 48 k-points, further k-points of its own for the field's response, spin-polarised): 22 s on 16 vCPUs (AMD EPYC).", "phono3py and FourPhonon, phonon Boltzmann transport with three-phonon scattering and randomly sampled four-phonon processes, after a fit of force constants to given forces (20 atoms, 350 three-phonon q-points): 8.0 min on 16 vCPUs (AMD EPYC).", "Together these used 8.7 vCPU-hours."]}}